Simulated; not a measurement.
{"formula": "Mg2RhIn2", "space_group": "Ibam", "property": "orbital make-up of the electronic states", "method": {"name": "r²SCAN, with Löwdin's projections of the states", "program": "our DFT code", "known_error": "In our tests on 61 crystals, our DFT code and VASP agreed within 0.05 eV on a centre and 1 point on a share nine times in ten, but another choice of orbitals often changes a share by 10 to 60% of itself, and typically moves a centre by 0.1 eV, or by 0.3 for an early metal's d and 0.7 for a metal's p."}, "notes": ["Our DFT code projects the states on free atoms' orbitals, made orthogonal by Löwdin's method, and our own script averages over energy, so counts and shares are approximate.", "A shell's centre is the mean energy of the middle 80% of its filled states, over all its element's atoms, and its marks are the means around their 10% and 90% points. Its count includes its share of the bonds, so a formally empty shell has one too.", "Energies are from the Fermi level, and states are counted down to −12 eV, or −17 for In 5s and In 5p. A shell may have gaps between its marks, so its centre is a mean and needn't be a level. Weight in a distant band can pull a mark far out, and the centre too.", "Densities of states are of both spins, and are converged to about 5%, except beside narrow peaks and in dips. Those at the Fermi level are averaged over about 0.1 eV, so beside a steep edge they take in its tail.", "The rest of the states lies in shells that aren't named, such as most elements' outer s, or in no orbital, as between the atoms. Most metals' empty p shells aren't projected on, so their neighbours' counts and shares take in part of that weight.", "These states are calculated without spin–orbit coupling, which would split In 5p."], "structure": {"cell": {"a": 6.17, "b": 12.065, "c": 5.782}, "sites": [["Mg", "8j", 0.1751, 0.1654, 0], ["Rh", "4a", 0, 0, 0.25], ["In", "8j", 0.1741, 0.4105, 0]], "relaxed_in": "r²SCAN", "starting_structure": "a calculated one from the Alexandria database"}, "values": {"filled_shells": {"Rh 4d": {"electrons_per_atom": 8.7, "centre_eV": -2.35, "lower_mark_eV": -3.9, "upper_mark_eV": -1.0}, "In 5s": {"electrons_per_atom": 1.4, "centre_eV": -5.51, "lower_mark_eV": -8.1, "upper_mark_eV": -1.6}, "In 5p": {"electrons_per_atom": 2.5, "centre_eV": -2.82, "lower_mark_eV": -6.3, "upper_mark_eV": -0.5}}, "states_at_the_fermi_level_per_eV_per_atom": 0.48, "mean_states_per_eV_per_atom_in_ranges_from_the_fermi_level": {"−1.5 to 0 eV": 0.53, "−0.3 to 0 eV": 0.39, "0 to 0.3 eV": 0.54, "0 to 1.5 eV": 0.42}, "shares_at_the_fermi_level_percent": {"In 5p": 51, "Rh 4d": 20, "In 5s": 9, "the rest": 20}, "states_at_the_fermi_level_per_eV_per_atom_of_its_element": {"Rh 4d": 0.48, "In 5s": 0.1, "In 5p": 0.61}}, "ground_state": {"method": "r²SCAN", "program": "our DFT code", "energy_above_hull_meV_per_atom": 95, "magnetic_order": "none"}, "notes_on_the_results": {"notes": ["Within 1.5 eV of the Fermi level the density of states, per eV and atom and averaged over about 0.1 eV, is highest (0.94) at −1.05 eV. Within 1.5 eV of the Fermi level it is lowest (0.32) at −0.45 eV."]}, "run_times": {"this_property": ["Our DFT code, r²SCAN single point with density of states (10 atoms, 7×7×7 k-mesh, 13×13×13 k-mesh for the density of states): 33 s on 16 vCPUs (AMD EPYC)."]}}